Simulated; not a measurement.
{"formula": "Fe2O(SO4)2·8H2O", "space_group": "P-1", "property": "orbital make-up of the electronic states", "method": {"name": "r²SCAN+U+rVV10 (U = 2.5 eV on Fe), with Löwdin's projections of the states", "program": "our DFT code", "known_error": "In our tests on eleven compounds of Cr to Ni, VASP's U, which acts on other orbitals than our DFT code's, gave the d states 1 to 9 points more of the valence edge, in one made the lowest empty state another band's, and moved the d states' centre up by up to 0.4 eV and the anion's p down by up to 0.6 in the five where those were compared, while another choice of orbitals often changes a share by 10 to 60% of itself."}, "notes": ["Our DFT code projects the states on free atoms' orbitals, made orthogonal by Löwdin's method, and our own script averages over energy, so counts and shares are approximate.", "A shell's centre is the mean energy of the middle 80% of its filled states, over all its element's atoms, and its marks are the means around their 10% and 90% points. Its count includes its share of the bonds, so a formally empty shell has one too.", "What a shell has below the lowest energy that is counted, as in the 2s bands of N, O and F, is left out, so its count can be short.", "Energies are from the valence-band top, and states are counted down to −12 eV. A shell may have gaps between its marks, so its centre is a mean and needn't be a level. Weight in a distant band can pull a mark far out, and the centre too.", "The U lowers the filled states of the shell that it acts on and raises the empty ones, so these figures depend on its size.", "The shares of the highest filled and the lowest empty state are means over any states that are degenerate with them. Those within 0.3 eV can differ, since a flatter band nearby can outweigh that state.", "The rest of the states lies in shells that aren't named, such as most elements' outer s, or in no orbital, as between the atoms. Most metals' empty p shells aren't projected on, so their neighbours' counts and shares take in part of that weight.", "The remaining notes are on the crystal's structure and ground state.", "In our tests on oxides, the gap in r²SCAN with a U missed measured ones by 0.5 eV on average, and was about as often too wide as too narrow.", "r²SCAN+U+rVV10 can choose the wrong magnetic order, or give one to a crystal that really has none."], "structure": {"cell": {"a": 7.104, "b": 8.876, "c": 10.861, "alpha": 106.58, "beta": 89.07, "gamma": 91.28}, "sites": [["Fe", "2i", 0.1616, 0.1005, 0.0414], ["Fe", "2i", 0.199, 0.8287, 0.7355], ["H", "2i", 0.0079, 0.2631, 0.9028], ["H", "2i", 0.0761, 0.3063, 0.7227], ["H", "2i", 0.0178, 0.0538, 0.6771], ["H", "2i", 0.1427, 0.3762, 1.0061], ["H", "2i", 0.1433, 0.7058, 0.2678], ["H", "2i", 0.1599, 0.9734, 0.5642], ["H", "2i", 0.2443, 0.5985, -0.027], ["H", "2i", 0.2847, 0.3649, 0.5949], ["H", "2i", 0.2731, 0.1047, 0.433], ["H", "2i", 0.2961, 0.6479, 0.485], ["H", "2i", 0.3245, 0.5652, 0.7642], ["H", "2i", 0.3838, 0.3164, 0.7078], ["H", "2i", 0.3677, 0.5728, 0.0801], ["H", "2i", 0.3971, 0.959, 0.4236], ["H", "2i", 0.4718, 0.702, 0.8302], ["H", "2i", 0.4782, 0.711, 0.5698], ["S", "2i", 0.1927, 0.3717, 0.322], ["S", "2i", 0.4704, 0.9018, 0.1514], ["O", "2i", 0.0159, 0.6459, 0.6767], ["O", "2i", 0.0284, 0.7544, 0.2523], ["O", "2i", 0.0514, 0.2855, 0.9929], ["O", "2i", 0.0799, 0.9433, 0.8867], ["O", "2i", 0.0718, 0.951, 0.6303], ["O", "2i", 0.2452, 0.5364, 0.3382], ["O", "2i", 0.2667, 0.2744, 0.1955], ["O", "2i", 0.2873, 0.3827, 0.6879], ["O", "2i", 0.2746, 0.3149, 0.4243], ["O", "2i", 0.2789, 0.9401, 0.1191], ["O", "2i", 0.2889, 0.5176, 0.0087], ["O", "2i", 0.3127, 0.0324, 0.4795], ["O", "2i", 0.3376, 0.6782, 0.8153], ["O", "2i", 0.3429, 0.7251, 0.5635], ["O", "2i", 0.4157, 0.1474, 0.9684], ["O", "2i", 0.4423, 0.9559, 0.7592], ["O", "2i", 0.4543, 0.7762, 0.2139]], "relaxed_in": "r²SCAN+U+rVV10 (U = 2.5 eV on Fe)", "starting_structure": "a measured one from the Crystallography Open Database"}, "values": {"filled_shells": {"Fe 3d": {"electrons_per_atom": 5.6, "centre_eV": -5.29, "lower_mark_eV": -7.2, "upper_mark_eV": -1.3}, "H 1s": {"electrons_per_atom": 0.4, "centre_eV": -6.68, "lower_mark_eV": -7.7, "upper_mark_eV": -3.9}, "S 3p": {"electrons_per_atom": 1.2, "centre_eV": -6.08, "lower_mark_eV": -7.6, "upper_mark_eV": -3.3}, "O 2p": {"electrons_per_atom": 5.0, "centre_eV": -3.16, "lower_mark_eV": -7.2, "upper_mark_eV": -0.5}}, "shares_within_0.3_eV_of_the_valence_band_top_percent": {"O 2p": 89, "Fe 3d": 9, "the rest": 2}, "shares_within_0.3_eV_of_the_conduction_band_bottom_percent": {"Fe 3d": 91, "O 2p": 8, "the rest": 1}, "shares_of_the_highest_filled_state_percent": {"O 2p": 89, "Fe 3d": 10, "the rest": 2}, "shares_of_the_lowest_empty_state_percent": {"Fe 3d": 93, "O 2p": 5, "the rest": 1}}, "ground_state": {"method": "r²SCAN+U+rVV10", "program": "our DFT code", "energy_above_hull_meV_per_atom": 4, "magnetic_order": "ferrimagnetic"}, "notes_on_the_results": {"notes": ["The remaining notes are on the crystal's structure and ground state.", "Its opposed Fe moments are equal, as in an antiferromagnet, and it counts as ferrimagnetic only because no symmetry relates their sites."]}, "run_times": {"this_property": ["Our DFT code, r²SCAN+U+rVV10 single point with density of states (74 atoms, 36 k-points, 336-point k-mesh for the density of states, spin-polarised): 8.7 min on 16 vCPUs (AMD EPYC)."]}}